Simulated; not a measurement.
{"formula": "PbSnTe2", "space_group": "R3m", "property": "point defect", "of": {"defect": "N on Te's site", "site": ["Te", "3a", 0, 0, 0.7713]}, "method": {"name": "r²SCAN+rVV10 supercell at one k-point, searched from several starting structures in PBEsol, corrected for its size, and set against HSE06's band edges", "program": "VASP 6.6.1, with our DFT code for the band edges and the permittivity, and pydefect 0.10.1 for the correction", "known_error": "Twenty-four acceptors' levels were 0.26 eV from measured ones on average, and mostly too deep; formation energies were 0.5 eV off for Schottky and Frenkel pairs, nearly all in halides, and a like calculation of neutral oxygen vacancies was 0.8 eV off."}, "notes": ["Charges from +1 to −1 were calculated, in a supercell of 48 atoms whose images lie 12.2 Å apart. There, at one mean-value k-point, away from Γ, VASP relaxed eleven defect structures with PBEsol, and then, with r²SCAN+rVV10, the best at each charge that the defect held. A relaxation stops, often at its first step in the second functional, once it is predicted to gain under 4 meV more in the first or 8 meV in the second, and that gain is counted. One that runs out of steps may have up to 50 meV left. The size correction (after Kumagai and Oba) uses a static permittivity of 37 to 45 by axis. Of two sites it is on the one that is lowest at a charge of −1, by 0.51 eV in PBEsol. Its other charges were started only there, and on another site its levels may differ.", "Only the nearest neighbours are listed, so longer bonds may be left out.", "The remaining notes are on the crystal's structure and ground state.", "Without spin–orbit coupling, the gap in r²SCAN+rVV10 of a compound of Pb, Bi or Po can be far wider than the real one, as it is in PbTe and Bi₂Te₃.", "With spin–orbit coupling a gap in r²SCAN+rVV10 is usually too narrow, so it needn't be nearer the real one than the gap without."], "caution": "Some of these results are doubtful; see the notes after them.", "structure": {"cell": {"a": 4.42, "c": 24.235}, "sites": [["Pb", "3a", 0, 0, 0], ["Sn", "3a", 0, 0, 0.172], ["Te", "3a", 0, 0, 0.5937], ["Te", "3a", 0, 0, 0.7713]], "relaxed_in": "r²SCAN+rVV10", "starting_structure": "a calculated one from the Alexandria database"}, "values": {"host_band_gap_eV": 0.53, "stable_charges": [0, -1], "transition_levels": [{"charges": "0/-1", "above_valence_band_eV": 0.01, "below_conduction_band_eV": 0.52, "kind": "shallow acceptor"}], "formation_energy_with_fermi_level_at_valence_band_top_eV": {"0": 2.66, "-1": 2.67}, "formation_energy_with_fermi_level_in_mid_gap_eV": 2.41, "growth_for_these_energies": {"favours_the_defect": "most", "chemical_potentials_from_elements_at_0_K_eV": {"N": -1.03, "Te": -0.57}, "in_equilibrium_with": ["the phases into which the crystal would decompose, in its place", "N₂ gas at 1000 K and 1 bar", "elemental Sn", "solid SnTe from the Materials Project"]}}, "ground_state": {"method": "r²SCAN+rVV10", "program": "our DFT code", "energy_above_hull_meV_per_atom": 58, "magnetic_order": "none"}, "notes_on_the_results": {"notes": ["Aligned by the mean electrostatic potential, HSE06's valence-band top lies 0.09 eV below r²SCAN+rVV10's, and its conduction-band bottom 0.10 eV above r²SCAN+rVV10's, whose gap is 0.34 eV with the supercell's settings. Spin–orbit coupling is left out, and may narrow that gap by up to about 1 eV. Unless it is said below, a deep level stays put while those edges move, so its depth changes by that edge's shift.", "The level (0/−1) is shallow: no deeper state of its hole was found by a search that began in PBEsol, and a hydrogen-like model with a calculated band mass of 0.59 free-electron masses binds it by under 0.01 eV.", "At a charge of −1, it has 3 Sn at 2.12 Å, where Te had 3 Sn at 3.03 Å and 3 Pb at 3.60 Å (of which 3 Pb are now 4.27 to 4.41 Å away), and lies 0.9 Å off the site.", "These energies put the crystal 58 meV per atom above its competing phases of other formulas, so it is taken as level with them, which narrows the chemical potentials' range or fixes them.", "With the Fermi level at the valence-band top, the formation energy is 3.96 eV at a charge of +1. By these runs that charge is never stable, and in a larger cell the defect may not keep it.", "N₂ is taken as no richer than at 1000 K and 1 bar, and all else is at 0 K. No growth is in equilibrium with so unstable a crystal. Its own atoms' chemical potentials are on average 0.06 eV higher than those that are used, and one element's may be many times that, which would shift the formation energies, but not the levels.", "The remaining notes are on the crystal's structure and ground state.", "Another structure of this formula, one from the Materials Project in space group R-3m, lies 53 meV per atom below the crystal."]}, "run_times": {"this_property": ["Our DFT code, r²SCAN single point, 2 runs (4 atoms): 5 s (75 k-points) and 8 s (338 k-points) on 4 vCPUs (AMD EPYC).", "Our DFT code, r²SCAN single point with band energies, 5 runs (4 atoms, 196 k-points): from 5 s (bands at 4 k-points) to 13 s (bands at 99 k-points) on 4 vCPUs (AMD EPYC), summing to 41 s.", "Our DFT code, HSE06 single point with band energies (4 atoms, 108 k-points, bands at 9 k-points): 86 s on 16 vCPUs (AMD EPYC).", "Our DFT code, r²SCAN DFPT Γ-point phonons, permittivity and Born charges with their ground state (4 atoms, 196 k-points, 784-point k-mesh for the density and further k-points of its own for the field's response): 44 s on 16 vCPUs (AMD EPYC).", "pydefect, finite-size charge corrections, 10 runs: 2 to 4 s each on 4 vCPUs, summing to 27 s.", "Its runs, timed or not, include those on the perfect crystal, and any on an element, but not those behind its hull of competing phases."]}}